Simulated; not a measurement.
{"step": "CH3C(C)O* → CH3CO* + C*", "face": "Ni(111)", "about": "Part of a network of reactions for the thermal atomic layer deposition of Ni on itself. The slab was cut from the crystal at rev-vdW-DF2's lattice (a = 3.497 Å), and is 6.1 Å thick, with its lowest 50% of atoms held. It's a magnet in rev-vdW-DF2, with up to 0.7 μB on an atom, and the learned potentials that proposed its structures take no spin. In rev-vdW-DF2's tests of this slab with Cl, CO and an adatom, a finer k-mesh than the energies' moved an energy of adsorption by up to 0.01 eV (0.8%), a wider cell (where the site was the same) by 0.007 eV (0.4%), and more held layers by 0.01 eV (0.6%), where the percentages are of those energies' mean size. r²SCAN+rVV10 makes the clean slab a stronger magnet than rev-vdW-DF2 does (0.81 μB an atom against 0.65), and can stand apart on it: counted from CH₄ and H₂, it puts a C atom 0.48 eV higher, against at most 0.13 on the pure metals without spin.", "method": "Plane-wave PAW DFT in our DFT code. rev-vdW-DF2 made the structures and vibrations, from starts that learned potentials proposed, and r²SCAN+rVV10, optB88-vdW and RPBE are single points on those structures. optB88-vdW is close kin to rev-vdW-DF2, so their agreement shows little, and RPBE has no dispersion, so it binds large fragments too weakly. A star marks what is adsorbed. Each fragment is alone in its cell on a clean face, where a film that grows is crowded and rough. Energies are electronic, with no zero-point energy unless they say so. The slab is Ni64, with its lowest 32 atoms held, in a cell of 0.85 nm² by 22.5 Å, with a dipole correction. Its k-mesh is 2×2 shifted for structures and 3×3 shifted for energies, which are extrapolated from a Gaussian smearing of 0.2 eV. Each energy had a search for lower electronic states. rev-vdW-DF2's also tested for a magnet, and the other methods have spin only where it found one. Wavenumbers are with the slab held still, so by the reduced mass the stretch of a bond to one of its atoms is too low, by up to about half where that atom is much the lighter. Reactants and products are each at their lowest found, and apart, from runs that aren't among those timed here. Atoms count as bonded within 1.22 times the sum of their covalent radii plus 0.1 Å, and hollows of different stacking aren't told apart.", "search": "The learned potential PET-MAD began 18 scans and 40 guesses with the bonds half made, and refined the lowest, which it also tried at 24 other places. Another learned potential climbed from 32 copies of the lowest tops. DFT tried 3 of the lowest paths, and a lower one may exist. Moves between sites and conformers are taken to be faster than the step. One calculator jumped between all these structures, which is the likely cause of any warning on its trajectory's energy.", "known_errors": ["Against 15 barriers of small molecules on Ru, Rh, Ir and NiAl, derived from measurements (three are those of functionals that match molecular beams, one of them RPBE), the mean absolute error was 0.41 eV (46% of the mean size) in rev-vdW-DF2, 0.50 (55%) in r²SCAN+rVV10, 0.35 (39%) in optB88-vdW and 0.16 (18%) in RPBE. On average rev-vdW-DF2 put the 7 from the gas 0.56 eV (77%) too low, the 5 splittings on the surface 0.29 eV (31%) too low and the 3 recombinations 0.28 eV (22%) too high. In rev-vdW-DF2, 29 differences between them of over 0.2 eV (0.87 on average) were 58% off, and 86% had the right sign. So rev-vdW-DF2 missed our pass mark (0.2 eV and 25%, with differences under 50% off and 85% right in sign). RPBE met it. Trends between faces are barely tested. No measured case had a halogen, a precursor or a large ligand, or was on Mo or a silicide.", "A random 162 steps were searched again on PET-MAD alone, about three times as hard and from another seed. In rev-vdW-DF2 its top was over 0.1 eV lower (about 14% of a typical barrier) in 24, and that much higher in 11. Only 10 of the lower ones were converged saddles that lead to the products, and those were at most 0.5 eV lower.", "As a test of the program alone, VASP made r²SCAN+rVV10 single points on the same structures for 1099 steps of smaller fragments without spin. Its barriers differed from our DFT code's by a mean 0.004 eV (0.6% of their mean size), and by at most 0.03."], "outcome": "The top is a saddle that was converged on DFT's forces, with a negative curvature along its mode. DFT relaxations from its two sides gave the structures before and after it. Those could stop at 0.05 eV/Å, so either may be a shelf and no true minimum.", "top_above_the_reactants_eV": {"rev-vdW-DF2": 1.1, "r²SCAN+rVV10": 1.14, "optB88-vdW": 1.13, "RPBE": 1.31, "range": "0.21 eV, 18% of their mean size (0.04 eV without RPBE)"}, "reaction_energy_eV": {"rev-vdW-DF2": 0.48, "r²SCAN+rVV10": 0.6, "optB88-vdW": 0.51, "RPBE": 0.75, "range": "0.27 eV, 46% of their mean size (0.12 eV without RPBE)", "signs": "agree"}, "rates": {"about": "By transition-state theory, at kT/h over the highest in free energy of the top and the two sides, with no tunnelling, diffusion or count of equivalent paths. Where two fragments meet, a constant is per site, and is to be multiplied by both coverages. The adsorbate's atoms vibrate harmonically on a rigid slab, with imaginary modes and those under 50 cm⁻¹ raised to that, which understates the entropy of what is loosely bound.", "°C": [200, 300, 400], "forward": {"rev-vdW-DF2_zero_point_change_to_the_top_eV": -0.06, "rev-vdW-DF2_prefactor_over_the_top_at_300_°C_per_s": "1.6e+12", "log10_rate_constant_per_s": {"rev-vdW-DF2": [1.1, 3.1, 4.5], "r²SCAN+rVV10": [0.6, 2.7, 4.1], "optB88-vdW": [0.7, 2.7, 4.2], "RPBE": [-1.2, 1.2, 2.9], "range": [2.3, 1.9, 1.6], "range_without_RPBE": [0.5, 0.4, 0.4]}}, "backward": {"rev-vdW-DF2_zero_point_change_to_the_top_eV": 0.0, "rev-vdW-DF2_prefactor_over_the_top_at_300_°C_per_s": "3.9e+12", "log10_rate_constant_per_s": {"rev-vdW-DF2": [6.0, 7.1, 8.0], "r²SCAN+rVV10": [6.8, 7.8, 8.6], "optB88-vdW": [5.9, 7.1, 7.9], "RPBE": [6.6, 7.6, 8.4], "range": [0.9, 0.7, 0.7], "range_without_RPBE": [0.9, 0.7, 0.7]}}}, "in_rev-vdW-DF2": {"apart": {"CH3C(C)O*": "C to 3 Ni; O to 1 Ni", "CH3CO*": "C to 2 Ni; O to 1 Ni", "C*": "C to 3 Ni"}, "along_the_path": {"before": {"eV_against_the_top_on_the_structures_mesh": -1.03, "parting_C1–C2_Å": 1.44, "bonded": "C to 3 Ni; O to 1 Ni"}, "top": {"eV_against_the_top_on_the_structures_mesh": 0.0, "parting_C1–C2_Å": 2.06, "bonded": "C to 3 Ni; C to 1 Ni; O to 1 Ni"}, "after": {"eV_against_the_top_on_the_structures_mesh": -0.53, "parting_C1–C2_Å": 3.64, "bonded": "C to 3 Ni; C to 1 Ni; O to 1 Ni"}}, "at_the_top": {"bonds_to_the_slab_Å": {"C1–Ni(s)": [1.77, 1.77, 1.84], "C2–Ni(s)": [1.92], "O7–Ni(s)": [1.99]}, "own_bonds_Å": {"C2–C3": 1.5, "C3–H4": 1.1, "C3–H5": 1.1, "C3–H6": 1.09, "C2–O7": 1.25}, "bader_charge_e": -0.69, "bader_charges_e": {"C1": -0.51, "C2": 0.73, "C3": 0.03, "H4": 0.05, "H5": 0.05, "H6": 0.04, "O7": -1.07}, "work_function_eV": {"clean": 5.33, "with_it": 4.83}, "d_band_centre_of_the_bonded_atoms_when_clean_eV": -1.46, "moment_of_the_cell_μB": {"clean": 41.45, "with_it": 39.22}, "largest_move_of_a_slab_atom_Å": 0.15, "wavenumbers_cm-1": "254i 111 120 147 212 262 314 453 543 565 571 921 959 1050 1322 1393 1409 1440 2935 2998 3054", "structure_Å": "C1 0.00 0.00 1.06; C2 1.21 -1.44 1.91; C3 1.96 -0.90 3.09; H4 1.33 -0.96 3.99; H5 2.85 -1.54 3.25; H6 2.29 0.13 2.91; O7 0.56 -2.51 2.01; Ni(s) -1.22 -0.74 0.02; Ni(s) 1.40 -0.75 0.13; Ni(s) 0.12 1.47 0.08; Ni(s) 0.10 -2.92 0.12"}}, "run_times": ["a search for a fragment's poses with the learned potential PET-MAD (71 atoms): 539 s on 16 vCPUs (Intel Xeon).", "a search for a step's saddles with the learned potential PET-MAD (71 atoms): 565 s on 16 vCPUs (AMD EPYC).", "rev-vdW-DF2 search for a saddle and its ends in our DFT code, with the learned potential PET-MAD choosing the steps, 2 runs (71 atoms): 1,598 to 1,967 s each on 16 vCPUs (Intel Xeon).", "rev-vdW-DF2 relaxation of a slab in our DFT code (64 atoms): 78 s on 16 vCPUs (AMD EPYC).", "rev-vdW-DF2 single point on a slab in our DFT code, with a search for lower electronic states, 3 runs (64 to 71 atoms): 127 to 168 s each on 16 vCPUs (AMD EPYC, Intel Xeon).", "r²SCAN+rVV10 single point on a slab in our DFT code, with a search for lower electronic states, 2 runs (64 to 71 atoms): 550 to 764 s each on 16 vCPUs (Intel Xeon).", "optB88-vdW single point on a slab in our DFT code, with a search for lower electronic states, 2 runs (64 to 71 atoms): 158 to 649 s each on 16 vCPUs (AMD EPYC, Intel Xeon).", "RPBE single point on a slab in our DFT code, with a search for lower electronic states, 2 runs (64 to 71 atoms): 296 to 316 s each on 16 vCPUs (Intel Xeon).", "searches for saddles and their ends with a learned potential, and not DFT (71 atoms): 21 s on one shared H100.", "rev-vdW-DF2 force constants of an adsorbate by finite differences in our DFT code, 2 runs (71 atoms): 392 to 552 s each on 16 vCPUs (AMD EPYC)."]}